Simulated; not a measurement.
{"subject": "A step of wet etching: the Si–H bond of Si(OSiH₃)₃–H, attacked in water by HCl, with 3 further water molecules", "context": "The cluster is a free molecule that stands for one site of silicon's native oxide, with no lattice to hold it. The etchant is met in hydrochloric acid and the SC-2 clean. Clusters and etchants are crossed systematically, so this needn't be a workable etch, and one step's rate isn't a film's etch rate.", "cluster_smiles": "[SiH3]O[Si:1](O[SiH3])(O[SiH3])[H:2]", "etchant_smiles": "[ClH:3]", "numbered_atoms": "1 is the centre, 2 leaves it, and 3 or an atom like it attacks. Protons on N, O, S and halogens are free to move, so the names are of the starting forms.", "total_charge": 0, "method": {"search": "A learned potential (OrbMol-v2), with a correction for the solvent that we fitted to DFT, searched at random for the complexes, intermediates and saddles, with protons passing directly or by way of the other molecules. It kept only paths on which the named etchant breaks the named bond, though a water may bind the centre too, and which leave the cluster's other bonds whole. So an attack by another of the molecules, on another bond or on a capping group may be faster. Most of that search ran on a quicker network that we taught to copy the potential, which then refined the lowest. All structures are closed shells, so no path by way of radicals, or of the solid's own electrons and holes, was searched.", "structures_and_vibrations": "B3LYP-D4 in PySCF, in a C-PCM continuum of water with SMD's radii (but at least 2 Å for metals), then converged the lowest candidates, followed each saddle downhill to both its ends by relaxations in short steps, and gave the vibrations, by differences of its forces. Its basis is def2-SVP on H to F, and def2-TZVP on heavier atoms without the main groups' f functions, with diffuse functions on N, chalcogens and halogens. Every structure, vibration and energy here is from DFT or beyond. ", "energies": "Final energies are single points by PySCF, in the def2-TZVPD basis with density fitting, in SMD's continuum of water at 25 °C, with SMD18's radii for Br and I and at least 2 Å for each metal. Elements past Kr have def2's scalar-relativistic core potentials, and there is no other relativity, no spin–orbit coupling and no counterpoise correction. The second continuum is C-PCM, with 1.2 times the van der Waals radii (1.32 Å for H, and at least 2.4 Å for metals) and no surface tensions. The values in a vacuum are on the same structures. There most ions with two or more negative charges don't bind their last electrons, which only the basis holds in. CCSD(T) is a composite estimate of its basis limit in a vacuum, with ωB97M-V's solvation energy added: Hartree–Fock in quadruple zeta, MP2's correlation extrapolated from triple and quadruple zeta (both by PySCF), and Psi4's DLPNO-CCSD(T) less its local MP2 in triple zeta, with its normal cut-offs, but for a tight one on pairs and looser ones on triples. The bases are jun-cc-pV(n+d)Z for H, B to F and Al to Cl, cc-pwCVnZ for the d block, and aug-cc-pwCVnZ less its highest diffuse shell for the heavier p block, with core potentials from Cu on. The d block's outer cores and the heavier p block's d shells are correlated, and other cores are frozen. On 14 small reactions of ours, the local approximation was 0.014 eV (0.6% of their mean size) from canonical CCSD(T) on average, and at most 0.04 eV (3%), and bound every complex a little too weakly.", "charges_and_bond_orders": "Charges, Wiberg's bond orders (both in intrinsic atomic orbitals) and frontier levels are ωB97M-V's in SMD. Atoms are numbered by their lines in that point's own structure, and angles are in degrees.", "free_energies": "A free energy adds to each method's energy the zero-point and thermal terms of a rigid rotor and harmonic oscillator, with Grimme's free-rotor entropy for soft modes, at 1 mol/L. Each state is the lowest arrangement that was found for it, with no symmetry number or entropy of conformers, so values are for one bond. Changes of conformer and of hydrogen bonds, the moves of protons away from an intermediate's centre or within the reactants' and products' complexes, and a metal's uptake of water are all taken to be fast.", "barriers_and_rates": "The barrier is the largest rise in free energy along the path, from the separate reactants, their complex, or any intermediate that is reached before that rise's top. B3LYP-D4, with estimated thermal terms, judges which minima off the path are so reached. But where such a minimum seemed deep enough to raise the barrier, and its way in lay within about 30 kJ/mol of that top, ωB97M-V at 25 °C settles it for all methods. Every method's barrier is along the path that is lowest by ωB97M-V, which needn't be its own lowest. Rates are Eyring's, with no tunnelling or recrossing. The continuum is that of pure water at 25 °C at every temperature, which is a rough stand-in for a hot or concentrated bath, and its own entropy is counted in the energy. Bringing molecules together costs a gas's entropy here, so a barrier from the separate reactants probably grows too fast with temperature, by roughly 15 kJ/mol in 100 K, and these rates give no reliable activation energy."}, "known_errors": "These calculations missed their check against measurements, in every method. On 31 measured rates of molecules in water, ωB97M-V's barriers are 13 kJ/mol (17%) off on average, which is over a hundredfold in rate. It orders 49 of 53 clearly different pairs of molecules' rates rightly, but its differences are about as far off as the measured ones are large. Against 19 etch rates of Si, Ge and their compounds, each taken as one site's barrier, it's 27 kJ/mol (30%) off, and orders only 16 of 21 clear pairs rightly, so it doesn't predict selectivities. Its 22 activation energies are 30 kJ/mol (51%) too low on average. No molecule tested an oxidation, fluoride's attack on Si, or any bond of Si or Ge but Si–O, and nothing tested HfO₂, ZrO₂, a low-k film or any III–V compound but AlN. For Si–Si and Si–H bonds, ωB97M-V's barriers are 4 kJ/mol (5%) off on average against five etch rates of silicon, in baths with no oxidant. In our own tests, three new searches in place of the one, with an earlier and less thorough way of following them up, moved 102 barriers by 4 kJ/mol (6%) on average, 13 of them by over 10, and by at most 26. Converging and vibrating the structures again in a triple-zeta basis on every atom moved 21 smaller cases' barriers by 1.2 kJ/mol (1.4%) on average, and by at most 4. The forces leave out the grid's response. Adding it, on a finer grid, moved 34 structures' free energies by 0.3 kJ/mol on average (0.4% of a typical barrier), and by at most 3.", "separate_reactants": {"about": "The zero of every level is the cluster alone at 1 mol/L, and the etchant together with its waters at 1 mol/L, each in the continuum. That leaves out the coming together of Cl⁻ and H₃O⁺ from a dilute bath, whose free energy is +22 kJ/mol by ωB97M-V at 1 mol/L, from three waters round each.", "cluster": {"centre": "Si3", "centre's_charge": 1.69, "centre's_neighbours": [{"atoms": "Si3–H11", "group": "H, which leaves", "length_ang": 1.463, "bond_order": 0.85, "charge": -0.19}, {"atoms": "Si3–O2", "group": "O(Si)", "length_ang": 1.627, "bond_order": 0.73, "charge": -1.02, "hydrogen_bonds_accepted": 0, "angle_from_the_leaving_atom": 109}, {"atoms": "Si3–O4", "group": "O(Si)", "length_ang": 1.628, "bond_order": 0.73, "charge": -1.02, "hydrogen_bonds_accepted": 0, "angle_from_the_leaving_atom": 109}, {"atoms": "Si3–O6", "group": "O(Si)", "length_ang": 1.628, "bond_order": 0.73, "charge": -1.02, "hydrogen_bonds_accepted": 0, "angle_from_the_leaving_atom": 109}], "highest_filled_eV": -10.949, "lowest_empty_eV": 0.882}, "etchant_with_its_waters": {"molecules": "Cl⁻ + H₃O⁺ + 2 H₂O", "highest_filled_eV": -9.665}}, "mechanism": "direct: no adduct of the new group was found to lie on the path", "lowest_path_found": [{"point": "the reactants' complex", "molecules": "Si₄H₁₀O₃ + Cl⁻ + H₃O⁺ + 2 H₂O", "free_energy_at_25_C_kJ_per_mol": {"ωB97M-V": 28.1, "PBE0-D3(BJ)": 33.8, "r²SCAN-D4": 33.6, "LC-ωPBE-D3(BJ)": 29.5, "ωB97M-V in C-PCM": 31.8}, "energy_without_thermal_terms_by_ωB97M-V_kJ_per_mol": -33.6, "centre": "Si3", "centre's_charge": 1.68, "centre's_neighbours": [{"atoms": "Si3–H8", "group": "H, which leaves", "length_ang": 1.468, "bond_order": 0.84, "charge": -0.21}, {"atoms": "Si3–O2", "group": "O(Si)", "length_ang": 1.618, "bond_order": 0.75, "charge": -1.01, "hydrogen_bonds_accepted": 0, "angle_from_the_leaving_atom": 108}, {"atoms": "Si3–O4", "group": "O(Si)", "length_ang": 1.643, "bond_order": 0.7, "charge": -1.01, "hydrogen_bonds_accepted": 1, "angle_from_the_leaving_atom": 108}, {"atoms": "Si3–O6", "group": "O(Si)", "length_ang": 1.618, "bond_order": 0.75, "charge": -1.01, "hydrogen_bonds_accepted": 0, "angle_from_the_leaving_atom": 108}]}, {"point": "saddle 1", "what": "Between the two ends of its descents, Si3–Cl9 forms, Si3–H8 breaks, H23 moves from O10 to H8 and H24 moves from O12 to O10.", "unstable_mode_per_cm": "633i", "that_mode_mostly_changes": ["O10–H23", "H8–H23"], "free_energy_at_25_C_kJ_per_mol": {"ωB97M-V": 132.7, "PBE0-D3(BJ)": 129.5, "r²SCAN-D4": 122.7, "LC-ωPBE-D3(BJ)": 130.6, "ωB97M-V in C-PCM": 135.7}, "energy_without_thermal_terms_by_ωB97M-V_kJ_per_mol": 76.6, "centre": "Si3", "centre's_charge": 1.69, "centre's_neighbours": [{"atoms": "Si3–H8", "group": "H₂, which leaves", "length_ang": 1.686, "bond_order": 0.34, "charge": -0.22}, {"atoms": "Si3–O2", "group": "O(Si)", "length_ang": 1.648, "bond_order": 0.68, "charge": -1.0, "hydrogen_bonds_accepted": 1, "angle_from_the_leaving_atom": 85}, {"atoms": "Si3–O4", "group": "O(Si)", "length_ang": 1.63, "bond_order": 0.73, "charge": -1.01, "hydrogen_bonds_accepted": 0, "angle_from_the_leaving_atom": 84}, {"atoms": "Si3–O6", "group": "O(Si)", "length_ang": 1.626, "bond_order": 0.73, "charge": -1.01, "hydrogen_bonds_accepted": 0, "angle_from_the_leaving_atom": 91}, {"atoms": "Si3–Cl9", "group": "Cl", "length_ang": 2.29, "bond_order": 0.57, "charge": -0.49, "hydrogen_bonds_accepted": 0, "angle_from_the_leaving_atom": 175}], "other_changing_bonds": [{"atoms": "H8–H23", "length_ang": 0.939, "bond_order": 0.45}, {"atoms": "O10–H23", "length_ang": 1.315, "bond_order": 0.34}]}, {"point": "the products' complex", "molecules": "Si₄H₉O₃Cl + H₂ + 3 H₂O", "free_energy_at_25_C_kJ_per_mol": {"ωB97M-V": -19.9, "PBE0-D3(BJ)": -7.6, "r²SCAN-D4": -11.9, "LC-ωPBE-D3(BJ)": -20.5, "ωB97M-V in C-PCM": -15.4}, "energy_without_thermal_terms_by_ωB97M-V_kJ_per_mol": -50.1, "centre": "Si3", "centre's_charge": 1.77, "centre's_neighbours": [{"atoms": "Si3–H8", "group": "H₂, which leaves", "length_ang": 4.146, "bond_order": 0, "charge": 0.01}, {"atoms": "Si3–O2", "group": "O(Si)", "length_ang": 1.617, "bond_order": 0.74, "charge": -1.0, "hydrogen_bonds_accepted": 1}, {"atoms": "Si3–O4", "group": "O(Si)", "length_ang": 1.596, "bond_order": 0.77, "charge": -1.0, "hydrogen_bonds_accepted": 0}, {"atoms": "Si3–O6", "group": "O(Si)", "length_ang": 1.617, "bond_order": 0.73, "charge": -1.01, "hydrogen_bonds_accepted": 1}, {"atoms": "Si3–Cl9", "group": "Cl", "length_ang": 2.066, "bond_order": 0.85, "charge": -0.35, "hydrogen_bonds_accepted": 0}]}], "barrier": {"at_25_C_kJ_per_mol": {"ωB97M-V": 132.7, "PBE0-D3(BJ)": 129.5, "r²SCAN-D4": 122.7, "LC-ωPBE-D3(BJ)": 130.6, "ωB97M-V in C-PCM": 135.7}, "range_over_the_methods_kJ_per_mol": 13.0, "that_range_as_percent_of_ωB97M-V's_barrier": 10, "by_ωB97M-V_it_runs": "from the separate reactants to saddle 1", "its_parts_by_ωB97M-V_kJ_per_mol": {"energy_in_a_vacuum": 21.9, "the_continuum": 54.6, "zero_point_energy": 0.1, "thermal_enthalpy": 1.5, "minus_T_times_entropy": 54.5}, "the_same_rise_by_the_structures'_B3LYP-D4_kJ_per_mol": 143.4}, "rates": [{"celsius": 25, "barrier_by_ωB97M-V_kJ_per_mol": 132.7, "log10_of_the_rate_per_second_with_1_mol_per_L_of_etchant_with_its_parts_together": {"ωB97M-V": -10.5, "PBE0-D3(BJ)": -9.9, "r²SCAN-D4": -8.7, "LC-ωPBE-D3(BJ)": -10.1, "ωB97M-V in C-PCM": -11.0}}, {"celsius": 80, "barrier_by_ωB97M-V_kJ_per_mol": 142.6, "log10_of_the_rate_per_second_with_1_mol_per_L_of_etchant_with_its_parts_together": {"ωB97M-V": -8.2, "PBE0-D3(BJ)": -7.7, "r²SCAN-D4": -6.7, "LC-ωPBE-D3(BJ)": -7.9, "ωB97M-V in C-PCM": -8.7}}], "net_reaction": {"about": "That bond's reaction with the neutral reagent, between separate molecules in the continuum with no explicit water, each at 1 mol/L but for water, which is pure. Against eight measured equilibria, ωB97M-V's net reactions are 28 kJ/mol (109%) too favourable for the four in which HF replaces a borate's OH, and 6 (47%) off on average for the rest.", "smiles": "Cl + [SiH3]O[SiH](O[SiH3])O[SiH3] >> [H][H] + [SiH3]O[Si](Cl)(O[SiH3])O[SiH3]", "free_energy_at_25_C_kJ_per_mol": {"ωB97M-V": -75.9, "PBE0-D3(BJ)": -73.6, "r²SCAN-D4": -82.1, "LC-ωPBE-D3(BJ)": -74.2, "CCSD(T)": -75.6, "ωB97M-V in C-PCM": -78.4}, "energy_without_thermal_terms_by_ωB97M-V_kJ_per_mol": -74.1}, "other_saddles_or_held_points": {"about": "These are the structures' own B3LYP-D4 energies, with no thermal terms, above the reactants' complex. None is on the paths above.", "list": [{"between": ["the reactants' complex", "an adduct"], "is_a_saddle": true, "energy_kJ_per_mol": 89.2, "changing_bonds_ang": ["Si–Cl 2.33"]}, {"between": ["the products' complex", "an adduct"], "is_a_saddle": true, "energy_kJ_per_mol": 126.6, "changing_bonds_ang": ["Si–H 1.68", "H–H 0.97", "O–H 1.57", "O–H 1.02", "O–H 1.26"]}]}, "starts_in_the_search": 8700, "series": ["Si–H, with SiH₃ or OSiH₃ on the centre, in which what changes is the number of OSiH₃ groups on the centre", "Si(OSiH₃)₃–H with each etchant"], "structures_ang": {"the separate cluster": ["Si 1.276 -0.475 -2.249", "O 0.045 0.480 -1.705", "Si -1.075 0.769 -0.561", "O -0.399 1.595 0.669", "Si 0.950 1.862 1.581", "O -1.669 -0.642 -0.009", "Si -1.509 -1.902 1.044", "H 1.302 -1.741 -1.478", "H 2.558 0.246 -2.074", "H 1.051 -0.760 -3.684", "H -2.163 1.560 -1.137", "H 2.108 1.162 0.973", "H 0.714 1.347 2.949", "H 1.207 3.319 1.628", "H -1.102 -3.111 0.291", "H -2.815 -2.134 1.702", "H -0.480 -1.574 2.061"], "the reactants' complex": ["Si -1.622 -0.536 -3.363", "O -0.425 -1.306 -2.535", "Si 0.333 -1.821 -1.201", "O 1.371 -0.674 -0.651", "Si 1.996 0.794 -1.125", "O -0.692 -2.223 -0.015", "Si -2.062 -2.071 0.886", "H 1.117 -3.014 -1.543", "Cl -1.495 1.277 -0.283", "O 1.337 3.376 2.456", "O -0.159 1.275 2.308", "O 1.474 -0.697 2.200", "H -1.266 0.880 -3.594", "H -1.737 -1.221 -4.675", "H -2.913 -0.646 -2.649", "H 1.293 1.302 -2.321", "H 1.896 1.744 0.002", "H 3.427 0.580 -1.451", "H -2.358 -3.421 1.430", "H -1.844 -1.143 2.015", "H -3.199 -1.630 0.050", "H -0.639 1.280 1.394", "H 0.832 4.199 2.563", "H 1.811 3.481 1.614", "H 0.414 2.118 2.362", "H 0.479 0.467 2.310", "H 1.118 -1.515 2.582", "H 1.513 -0.855 1.234"], "saddle 1": ["Si 0.602 -2.863 1.196", "O 0.436 -1.262 0.769", "Si 0.485 -0.389 -0.629", "O 1.743 -0.547 -1.654", "Si 2.249 -1.359 -3.004", "O -0.603 0.806 -0.807", "Si -2.181 1.112 -1.188", "H 1.519 0.642 0.214", "Cl -0.792 -1.922 -1.754", "O 1.022 2.766 0.770", "O -1.489 -0.005 2.526", "O -1.131 2.677 2.245", "H -0.725 -3.515 1.251", "H 1.218 -2.875 2.542", "H 1.480 -3.553 0.226", "H 3.624 -0.879 -3.279", "H 2.276 -2.818 -2.761", "H 1.379 -1.048 -4.161", "H -2.409 0.939 -2.640", "H -2.437 2.522 -0.812", "H -3.085 0.225 -0.421", "H -1.330 1.710 2.347", "H 1.258 1.520 0.422", "H 0.186 2.761 1.345", "H -2.337 -0.315 2.171", "H -0.815 -0.419 1.951", "H -1.896 3.052 1.782", "H 1.753 3.035 1.351"], "the products' complex": ["Si -2.219 -2.249 -0.867", "O -0.682 -1.663 -0.578", "Si 0.453 -0.680 -1.178", "O 1.625 -0.536 -0.105", "Si 2.886 0.096 0.752", "O -0.210 0.742 -1.569", "Si -0.055 2.099 -2.524", "H 0.984 3.003 0.651", "Cl 1.223 -1.522 -2.900", "O -0.052 -2.186 2.253", "O -2.357 1.103 0.586", "O -0.714 0.453 2.724", "H -2.092 -3.559 -1.544", "H -2.951 -1.295 -1.729", "H -2.881 -2.403 0.443", "H 2.396 0.487 2.092", "H 3.926 -0.951 0.872", "H 3.425 1.275 0.037", "H 1.321 2.628 -2.401", "H -1.044 3.080 -2.033", "H -0.337 1.727 -3.928", "H -1.766 1.090 -0.184", "H -0.422 -0.482 2.603", "H -0.102 -2.164 1.281", "H 0.867 -2.425 2.449", "H 0.451 2.480 0.799", "H 0.097 0.978 2.654", "H -1.768 0.873 1.343"]}, "run_times": ["search by a learned potential (OrbMol-v2) plus a model of solvation (28 atoms): 856 s on 32 vCPUs (AMD EPYC).", "convergence of saddles, with the descents to their ends, by B3LYP-D4 in C-PCM water, in PySCF, 3 runs (28 atoms): 687 to 961 s each on 16 vCPUs (AMD EPYC, Intel Xeon).", "relaxation of the lowest candidates by B3LYP-D4 in C-PCM water, in PySCF, 2 runs (28 atoms): 525 to 626 s each on 16 vCPUs (AMD EPYC, Intel Xeon).", "vibrations by B3LYP-D4 in C-PCM water, in PySCF, 3 runs (28 atoms): 625 to 925 s each on 32 vCPUs (AMD EPYC).", "search by a learned potential (OrbMol-v2) plus a model of solvation, 3 runs (11 to 17 atoms): 124 to 243 s each on 16 vCPUs (AMD EPYC).", "relaxation of the lowest candidates by B3LYP-D4 in C-PCM water, in PySCF, 2 runs (17 atoms): 175 to 188 s each on 8 vCPUs (AMD EPYC).", "vibrations by B3LYP-D4 in C-PCM water, in PySCF, 2 runs (17 atoms): 191 to 233 s each on 16 vCPUs (AMD EPYC).", "relaxation of the lowest candidates by B3LYP-D4 in C-PCM water, in PySCF, 3 runs (2 to 11 atoms): 12 to 324 s each on 4 vCPUs (AMD EPYC).", "vibrations by B3LYP-D4 in C-PCM water, in PySCF, 3 runs (2 to 11 atoms): 4 to 170 s each on 4 vCPUs (AMD EPYC).", "search by a learned potential (OrbMol-v2) plus a model of solvation, 2 runs (2 atoms): 9 to 13 s each on 4 vCPUs (AMD EPYC).", "def2-TZVPD single points in PySCF, in four functionals in SMD water, and in ωB97M-V also in C-PCM and a vacuum, 8 runs (2 to 28 atoms): 5 to 1,124 s each on 4 vCPUs (AMD EPYC, Intel Xeon)."]}